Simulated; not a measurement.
{"material": "amorphous SiO₂/largely crystalline HfO₂ with an oxide layer of 50% In and 50% Na", "family": "dipole layers between amorphous silica and largely crystalline hafnia", "design": {"dopant": "Na", "codopant": "In", "share": 50}, "added_cations_1e14_per_cm2": {"In": 3.63, "Na": 3.63}, "method": "Learned potentials made this structure. NEP89 quenched the two films, and PET-MAD relaxed them, and then, with every mass set to 25 u, melted the middle of the stack at 5000 K, held it at 3200 K for 4.5 ps, cooled it to 1400 K in 9 ps and then to 100 K, and relaxed it. r²SCAN at 500 eV (PAW, Γ point, dipole correction) then relaxed it for up to 12 steps, towards 0.12 eV/Å. Atoms tagged 0 stayed where the potentials put them, and those tagged 2 moved as one body. The undoped stacks' and crystalline oxides' values were calculated beforehand in the DFT code, with the same PAW files. A threshold shift is the vacuum step of a blank, which is the same stack with a layer of HfO₂, less this stack's.", "check_against_measurements": "This method missed its check: for six elements, differences between mean shifts were 0.32 V off, where 0.25 was allowed and predicting no change gives 0.44. That supports a large change's direction, and not its size. The other quantities are unchecked. No measured shift was compared for In. No measured shift was compared for Na.", "limits": "There is no silicon channel, gate metal or fixed charge, and the layer was put at the interface by hand. The potentials have no explicit long-range electrostatics. PET-MAD's energies favour large dipoles more than r²SCAN's do, so it probably exaggerates differences between layers. The slab's free faces can set its gap. The melt's height is fixed by an assumed volume for each oxide, which the added thickness mostly repeats.", "note": "This is one small glass. Its step scatters from glass to glass by 0.6 to 1.2 V, depending on the layer, so only the mean of many is a prediction. A state's shares are as the DFT code divides it among the atoms, and another division would give other shares.", "zero_of_the_shifts": "The blank only adds HfO₂ to HfO₂, which should shift nothing, yet its vacuum step lies 0.26 ± 0.05 V from that of the stack with no layer, for an unknown cause. So the zero of these shifts is unsure by about that much, and those from the blank were mostly more negative than the measured ones.", "threshold_shift_of_all_cells_V": {"mean": -0.918, "standard_error": 0.085, "cells": 128, "mean_from_the_stack_with_no_layer": -0.653}, "r2SCAN": {"vacuum_step_hafnia_less_silica_eV": -0.819, "slab_gap_eV": 3.53, "highest_filled_state_shares": {"O": 0.94, "Si": 0.01, "Hf": 0.04, "Na": 0.01, "In": 0.0}, "lowest_empty_state_shares": {"O": 0.54, "Si": 0.01, "Hf": 0.08, "Na": 0.03, "In": 0.33}, "threshold_shift_V": -0.596, "largest_force_left_eV_per_angstrom": 0.095, "dopants": {"In": {"effective_coordination_number": 4.96, "oxygen_bond_angstrom": 2.149, "share_of_its_oxygens_on_Si": 0.29, "share_of_its_oxygens_on_Hf": 0.64}, "Na": {"effective_coordination_number": 4.6, "oxygen_bond_angstrom": 2.4, "share_of_its_oxygens_on_Si": 0.43, "share_of_its_oxygens_on_Hf": 0.71}}, "Si_O_Si_bridges": 44, "oxygens_on_one_Si": 8, "O_O_bonds": 0}, "structure_from_the_learned_potentials": {"cell_angstrom": [10.5, 10.5, 28.0], "elements": "O O O O O Si Si O Si Si Si O Si Si O O O Si O Si Si O O Si Si Si O O O O O Si O O O O O O O O Si O O O Si O O O O O O O O Si O O O Si Si O Si Si Si O Si O Si O O O O O Hf O O O Hf O Hf O O O O O O O Hf O O O Hf Hf O O O O Hf O O O O O O Hf Hf O Hf O Hf O O Hf O O Hf Hf O O Hf O Hf O Hf O Hf O Hf O O Hf O Hf O O Hf O O O O O O O Hf Hf Na In O O Na Na O O O O In In O Na In O", "tags": "1010110000001111001011010011000100110011101000010101110010110100101101102112222212121122122122212121111111122221112221122112111222121212212112111111111111111111", "positions_angstrom": [[6.748, 10.405, 14.042], [6.463, 9.793, 5.066], [8.696, 6.476, 12.032], [7.145, 3.904, 5.447], [7.213, 4.367, 11.935], [9.369, 0.788, 8.856], [5.062, 9.721, 5.904], [4.737, 3.018, 5.99], [2.286, 0.317, 5.984], [1.471, 7.931, 7.253], [6.609, 5.971, 8.339], [3.157, 4.156, 7.72], [2.59, 7.001, 10.968], [6.017, 8.97, 13.683], [1.183, 8.191, 8.778], [4.786, 4.023, 13.138], [5.326, 6.929, 7.965], [5.747, 4.28, 6.182], [4.126, 7.45, 10.531], [3.699, 2.698, 7.18], [0.943, 9.297, 9.894], [5.329, 3.35, 10.557], [3.79, 0.089, 5.348], [5.879, 3.461, 12.091], [8.681, 3.822, 6.015], [6.807, 9.943, 8.334], [10.002, 10.018, 9.701], [6.931, 7.834, 14.409], [4.597, 8.189, 5.794], [6.177, 4.528, 7.733], [0.676, 4.201, 8.359], [4.066, 2.544, 9.962], [8.748, 3.639, 7.635], [8.982, 10.395, 5.127], [1.37, 8.227, 11.102], [6.921, 6.01, 9.931], [1.889, 9.407, 6.696], [8.011, 6.479, 7.619], [9.788, 2.193, 9.555], [7.73, 0.66, 8.902], [2.149, 4.503, 8.962], [4.516, 2.015, 8.399], [6.338, 2.018, 12.679], [9.978, 0.842, 7.343], [9.97, 1.032, 5.727], [5.452, 10.163, 7.443], [8.366, 7.775, 5.304], [2.66, 3.377, 9.984], [2.732, 6.909, 7.001], [2.243, 10.342, 12.661], [0.962, 0.732, 5.12], [4.382, 9.905, 10.962], [3.6, 1.647, 11.252], [3.017, 0.153, 11.296], [9.45, 2.54, 5.368], [2.49, 1.681, 6.857], [6.089, 8.419, 12.126], [7.912, 9.303, 5.645], [5.273, 8.617, 10.734], [6.346, 8.965, 9.565], [9.066, 6.73, 6.359], [8.028, 5.416, 11.006], [4.341, 6.862, 6.655], [4.889, 5.607, 5.75], [6.624, 1.541, 14.198], [9.337, 5.275, 5.677], [9.718, 3.701, 8.928], [2.024, 10.486, 9.999], [0.046, 7.358, 6.689], [2.194, 5.885, 9.838], [9.171, 4.681, 10.093], [7.828, 9.237, 7.279], [9.754, 9.259, 21.394], [4.266, 0.408, 17.198], [2.094, 2.211, 18.185], [0.367, 0.509, 21.114], [7.086, 7.508, 22.485], [5.934, 2.258, 22.924], [4.495, 2.257, 21.404], [3.126, 9.25, 22.866], [9.31, 9.274, 19.197], [0.682, 5.759, 22.93], [2.059, 7.961, 15.45], [5.935, 5.762, 22.924], [7.724, 4.69, 17.028], [9.731, 2.253, 19.334], [7.086, 4.009, 22.49], [3.125, 5.753, 22.878], [9.948, 0.555, 17.06], [0.368, 4.007, 21.117], [9.751, 2.259, 21.397], [4.344, 3.742, 15.165], [3.089, 0.507, 20.919], [5.615, 4.007, 21.108], [3.126, 2.249, 22.883], [5.426, 1.946, 15.265], [9.753, 5.759, 21.393], [2.092, 9.403, 18.135], [0.682, 2.256, 22.934], [7.689, 5.374, 14.633], [4.489, 2.105, 19.256], [4.485, 8.983, 14.14], [4.296, 5.733, 19.272], [5.734, 1.756, 17.536], [8.981, 3.891, 15.366], [0.18, 7.492, 17.497], [5.075, 7.514, 18.764], [5.616, 7.505, 21.099], [4.497, 5.755, 21.404], [3.092, 7.495, 20.918], [8.373, 2.262, 22.862], [8.844, 7.457, 18.443], [4.692, 3.564, 17.204], [4.495, 9.329, 19.356], [1.834, 7.504, 22.503], [1.833, 4.004, 22.51], [8.342, 4.009, 20.905], [6.873, 6.834, 18.417], [6.675, 6.345, 16.213], [8.342, 0.513, 20.905], [7.083, 0.509, 22.487], [9.534, 5.73, 19.248], [3.058, 0.455, 18.804], [8.373, 9.259, 22.855], [3.302, 3.93, 18.626], [1.82, 0.315, 15.679], [8.632, 0.658, 18.644], [3.09, 3.996, 20.926], [0.683, 9.256, 22.931], [4.499, 9.255, 21.396], [2.48, 3.239, 15.369], [1.835, 0.505, 22.505], [4.972, 7.817, 16.853], [0.37, 7.509, 21.109], [8.729, 3.912, 18.66], [5.935, 9.259, 22.917], [8.374, 5.762, 22.857], [10.033, 3.552, 17.093], [8.344, 7.506, 20.902], [2.139, 5.179, 17.683], [8.331, 7.574, 16.459], [5.613, 0.509, 21.102], [0.987, 2.1, 16.311], [8.851, 6.943, 13.986], [8.218, 9.832, 15.692], [3.652, 9.309, 16.017], [2.59, 6.721, 12.553], [7.878, 2.242, 14.886], [1.677, 2.052, 13.324], [4.717, 6.381, 13.306], [4.965, 5.578, 15.418], [7.072, 0.203, 17.492], [10.212, 5.614, 14.854], [7.314, 2.446, 18.601], [1.613, 8.474, 13.419], [1.152, 6.137, 16.215], [10.139, 8.483, 14.131], [1.704, 7.251, 19.147], [0.63, 9.34, 16.624], [10.47, 2.679, 14.709]]}, "structure_after_r2SCAN": {"cell_angstrom": [10.5, 10.5, 28.0], "elements": "O O O O O Si Si O Si Si Si O Si Si O O O Si O Si Si O O Si Si Si O O O O O Si O O O O O O O O Si O O O Si O O O O O O O O Si O O O Si Si O Si Si Si O Si O Si O O O O O Hf O O O Hf O Hf O O O O O O O Hf O O O Hf Hf O O O O Hf O O O O O O Hf Hf O Hf O Hf O O Hf O O Hf Hf O O Hf O Hf O Hf O Hf O Hf O O Hf O Hf O O Hf O O O O O O O Hf Hf Na In O O Na Na O O O O In In O Na In O", "tags": "1010110000001111001011010011000100110011101000010101110010110100101101102112222212121122122122212121111111122221112221122112111222121212212112111111111111111111", "positions_angstrom": [[7.09, 9.942, 13.588], [6.463, 9.793, 5.066], [8.866, 6.339, 12.016], [7.145, 3.904, 5.447], [7.258, 4.296, 11.879], [9.418, 0.774, 8.875], [5.062, 9.721, 5.904], [4.737, 3.018, 5.99], [2.286, 0.317, 5.984], [1.471, 7.931, 7.253], [6.609, 5.971, 8.339], [3.157, 4.156, 7.72], [2.604, 7.0, 10.906], [6.357, 8.461, 13.486], [1.159, 8.159, 8.773], [4.89, 3.545, 12.998], [5.326, 6.929, 7.965], [5.747, 4.28, 6.182], [4.045, 7.562, 10.324], [3.699, 2.698, 7.18], [1.052, 9.256, 9.917], [5.467, 3.226, 10.446], [3.79, 0.089, 5.348], [6.071, 3.212, 11.957], [8.681, 3.822, 6.015], [6.807, 9.943, 8.334], [10.165, 10.089, 9.739], [7.346, 7.416, 14.235], [4.597, 8.189, 5.794], [6.177, 4.528, 7.733], [0.676, 4.201, 8.359], [4.116, 2.528, 9.934], [8.748, 3.639, 7.635], [8.982, 10.395, 5.127], [1.376, 8.172, 11.121], [6.948, 5.988, 9.924], [1.889, 9.407, 6.696], [8.011, 6.479, 7.619], [9.82, 2.192, 9.549], [7.779, 0.618, 8.928], [2.154, 4.488, 8.966], [4.516, 2.015, 8.399], [6.68, 1.764, 12.402], [9.978, 0.842, 7.343], [9.97, 1.032, 5.727], [5.452, 10.163, 7.443], [8.366, 7.775, 5.304], [2.729, 3.399, 10.015], [2.732, 6.909, 7.001], [2.398, 10.268, 12.591], [0.962, 0.732, 5.12], [4.676, 9.84, 11.232], [3.679, 1.565, 11.16], [3.233, 0.03, 11.27], [9.45, 2.54, 5.368], [2.49, 1.681, 6.857], [6.212, 7.906, 11.939], [7.912, 9.303, 5.645], [5.345, 8.489, 10.699], [6.372, 8.933, 9.524], [9.066, 6.73, 6.359], [8.069, 5.384, 10.993], [4.341, 6.862, 6.655], [4.889, 5.607, 5.75], [6.989, 1.059, 13.832], [9.337, 5.275, 5.677], [9.727, 3.688, 8.914], [2.316, 10.268, 9.927], [0.046, 7.358, 6.689], [2.186, 5.872, 9.801], [9.194, 4.664, 10.06], [7.828, 9.237, 7.279], [10.272, 8.446, 21.12], [4.745, -0.31, 16.937], [2.563, 1.418, 17.866], [0.885, -0.304, 20.841], [7.603, 6.696, 22.211], [6.452, 1.446, 22.65], [5.013, 1.444, 21.131], [3.644, 8.438, 22.593], [9.804, 8.489, 18.897], [1.2, 4.947, 22.656], [2.564, 7.176, 15.266], [6.453, 4.95, 22.65], [8.169, 3.912, 16.771], [10.212, 1.451, 19.052], [7.604, 3.197, 22.216], [3.643, 4.941, 22.604], [10.397, -0.162, 16.793], [0.885, 3.195, 20.844], [10.269, 1.447, 21.123], [4.691, 3.099, 15.0], [3.607, -0.305, 20.645], [6.132, 3.194, 20.834], [3.644, 1.437, 22.609], [5.834, 1.368, 14.969], [10.271, 4.947, 21.119], [2.584, 8.662, 17.798], [1.2, 1.444, 22.66], [8.153, 4.81, 14.426], [4.97, 1.307, 18.994], [4.858, 8.471, 14.058], [4.823, 4.908, 19.018], [6.206, 1.035, 17.248], [9.437, 3.26, 15.096], [0.661, 6.658, 17.263], [5.59, 6.7, 18.577], [6.134, 6.693, 20.825], [5.015, 4.942, 21.13], [3.61, 6.682, 20.645], [8.891, 1.45, 22.588], [9.36, 6.651, 18.19], [5.124, 2.833, 16.993], [4.979, 8.528, 19.08], [2.352, 6.692, 22.23], [2.35, 3.191, 22.236], [8.86, 3.196, 20.631], [7.39, 6.053, 18.183], [7.115, 5.602, 16.027], [8.86, -0.3, 20.631], [7.601, -0.303, 22.214], [10.021, 4.911, 18.984], [3.536, -0.285, 18.542], [8.891, 8.447, 22.581], [3.731, 3.15, 18.4], [2.178, -0.525, 15.325], [9.079, -0.12, 18.371], [3.608, 3.184, 20.652], [1.201, 8.444, 22.657], [5.017, 8.443, 21.122], [2.79, 2.73, 15.189], [2.352, -0.308, 22.232], [5.485, 7.017, 16.676], [0.888, 6.697, 20.836], [9.209, 3.112, 18.392], [6.452, 8.446, 22.644], [8.892, 4.95, 22.583], [10.486, 2.777, 16.798], [8.862, 6.694, 20.628], [2.604, 4.454, 17.515], [8.812, 6.817, 16.183], [6.13, -0.304, 20.829], [1.381, 1.32, 15.968], [9.278, 6.48, 14.001], [8.728, 9.449, 15.236], [4.101, 8.455, 15.983], [2.758, 6.642, 12.454], [8.291, 1.66, 14.533], [2.011, 2.276, 12.891], [4.714, 6.001, 13.354], [5.402, 4.891, 15.241], [7.554, -0.505, 17.14], [10.667, 4.971, 14.607], [7.772, 1.667, 18.374], [2.026, 8.437, 13.533], [1.691, 5.348, 15.94], [10.563, 8.053, 14.313], [2.232, 6.496, 18.85], [0.976, 8.535, 16.39], [10.888, 1.989, 14.409]]}, "run_times": ["melt and quench of 2 cells with the learned potential PET-MAD, 64 runs (160 atoms): 1,886 to 6,805 s each on 4 vCPUs (AMD EPYC, Intel Xeon).", "r²SCAN relaxation, 128 runs (160 atoms): 115 to 591 s each on 16 vCPUs (AMD EPYC, Intel Xeon).", "HSE06 single point, 4 runs (160 atoms): 429 to 851 s each on 16 vCPUs (AMD EPYC, Intel Xeon)."]}